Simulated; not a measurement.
{"formula": "Ba2FeNi2N2", "space_group": "Cmce", "property": "surface energy and work function", "of": {"face": "(1 1 0)", "termination": "half a plane of Fe, with N at 0.44 Å beneath it as cut"}, "method": {"name": "r²SCAN on a slab", "program": "dft", "known_error": "In our r²SCAN tests on four faces of Fe and Ni, work functions were 0.25 to 1.0 eV too low, and Fe's mean surface energy matched measurement; other magnets' are untested."}, "notes": ["The slab was started in the crystal's magnetic order, and no other was tried at the face.", "The surface stress is rough: in our test on one face of a metal, it went from 0.8 to 1.9 N/m with the mesh and the thickness.", "The moments are sizes, for each element's outermost atoms, however deep those lie. Each is within a sphere whose radius is about 0.4 of its atom's shortest bond, so a change in that bond at the face changes the value by that alone.", "The cut leaves half of one plane on each side, and a face that ends in a whole plane can have very different values.", "The cut breaks 12.7 Ba–Ni (3.24 to 3.45 Å), 4.2 Ba–Fe (3.54 to 3.55 Å), 4.2 Ba–N (2.87 Å), 4.2 Fe–Ni (2.71 Å), 4.2 Ni–N (1.79 Å) and 2.1 Fe–N (1.87 Å) bonds per nm², for the two new faces together.", "The slab is bare and stoichiometric. A learned potential (PET-OMat) chose its cut and starting positions, from which r²SCAN relaxed it. A reconstruction may have been missed, and no other thickness was tried.", "The remaining notes are on the crystal's structure and ground state.", "r²SCAN can give a metal moments that are too large, or that the real one lacks, and can choose the wrong order."], "caution": "Some of these results are doubtful; see the notes after them.", "structure": {"cell": {"a": 7.121, "b": 10.426, "c": 7.506}, "sites": [["Ba", "8f", 0, 0.1663, 0.4126], ["Fe", "4a", 0, 0, 0], ["Ni", "8e", 0.25, 0.4239, 0.25], ["N", "8f", 0, 0.0745, 0.7733]], "relaxed_in": "r²SCAN", "starting_structure": "a calculated one, made by putting other elements into a structure from the Materials Project or the Crystallography Open Database and relaxing it with the learned potential PET-OMat", "slab": {"atoms": 56, "thickness_A": 11.8, "surface_cell": {"a": 7.51, "b": 12.63, "gamma": 90.0}}}, "values": {"surface_energy_J_per_m2": 1.13, "work_function_eV": 2.29, "tensile_surface_stress_averaged_over_directions_N_per_m": 0.4, "outer_atoms_move_out_from_slab_middle_A": {"Fe": -0.27}, "moment_within_spheres_of_topmost_atoms_μB": {"Fe": 2.76, "Ni": 0.35}, "their_moment_within_spheres_in_the_crystal_μB": {"Fe": 2.45, "Ni": 0.33}}, "ground_state": {"method": "r²SCAN", "program": "dft", "energy_above_hull_meV_per_atom": 64, "magnetic_order": "antiferromagnetic"}, "notes_on_the_results": {"notes": ["Relaxing moves N atoms by up to 1.4 Å, so the values are of a face that has rearranged, and may no longer end as it was cut.", "The slab has a gap of 0.20 eV, at whose middle the Fermi level is taken.", "Another cut of this face gives 1.08 J/m².", "The remaining notes are on the crystal's structure and ground state.", "The crystal's relaxation began in space group Aea2 with 14 atoms in the primitive cell, and ended within 0.03 Å of the higher symmetry of space group Cmce.", "Without a U, r²SCAN may turn an insulating nitride with moments into a metal: in our tests HSE06 opened a gap of over 0.3 eV in 12 of 40 such metals."]}, "run_times": {"this_property": ["The learned potential PET-OMat, first guess at the structure, which DFT may not use (28 atoms): 10 s on 4 vCPUs (AMD EPYC).", "The learned potential PET-OMat, screening and relaxations of candidate slabs, 4 runs: from 1.7 min (at most 96 atoms, 1 face) to 7.9 min (at most 96 atoms, 8 faces) on 16 vCPUs, summing to 17 min.", "r²SCAN relaxation in a fixed cell, 5 runs (spin-polarised, cell with vacuum): from 2.2 min (28 atoms, 30 k-points, 10 steps) to 12 min (56 atoms, 15 k-points, 7 steps) on 16 vCPUs, summing to 43 min.", "r²SCAN single point, 8 runs (spin-polarised): from 71 s (28 atoms, 432 k-points) to 12 min (56 atoms, 40 k-points, cell with vacuum) on 16 vCPUs (AMD EPYC), summing to 39 min.", "r²SCAN single point with band energies (56 atoms, 40 k-points, bands at 17 k-points, spin-polarised, cell with vacuum): 15 min on 16 vCPUs (AMD EPYC).", "Together these used 30 vCPU-hours.", "These runs were for 5 cuts of its faces together."]}}